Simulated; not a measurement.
{"formula": "B4C", "space_group": "R-3m", "property": "the elastic constants, and the bulk, shear and Young's moduli", "method": {"name": "small strains, starting from the crystal as relaxed in RPBE", "program": "our DFT code", "run_in": "RPBE", "as_run": ["Our DFT code strained the relaxed crystal, in RPBE."], "in_general": "The cell is strained slightly along each independent direction, its atoms are relaxed, and the elastic constants are read from the stresses, in the ground state's own method and magnetic order. The moduli are Hill's means for a dense polycrystal at 0 K. They say how a perfect crystal gives at first, and nothing of when it yields or breaks. Our DFT code, VASP or ABINIT gives the forces and stresses, and our own scripts fit the constants to them. Outside our DFT code they also relax the atoms, and they correct VASP's stress for its cutoff.", "caveats": ["This is the ideal B₁₂(CCC) structure that was first published. Real boron carbide has mostly B₁₁C icosahedra and C–B–C chains, and a model of that is calculated apart."]}, "notes": ["Our DFT code strained the relaxed crystal, in RPBE."], "structure": {"cell": {"a": 5.676, "c": 12.182}, "sites": [["B", "18h", 0.108, 0.892, 0.3861], ["B", "18h", 0.166, 0.834, 0.1405], ["C", "3a", 0, 0, 0], ["C", "6c", 0, 0, 0.1099]], "relaxed_in": "RPBE", "starting_structure": "a calculated one from the Materials Project"}, "values": {"bulk_modulus_in_GPa": 218, "shear_modulus_in_GPa": 174, "Young's_modulus_in_GPa": 413}, "notes_on_the_results": {"notes": ["Elastic constants in GPa (atoms relaxed under strains of about 1%, x along a and y in the plane of a and b): C₁₁ = 485, C₁₂ = 106, C₁₃ = 68.1, C₃₃ = 511, C₄₄ = 143, C₁₄ = 15.9.", "A polycrystal, by Hill's mean: bulk modulus 218 GPa, shear modulus 174 GPa, Young's modulus 413 GPa, Poisson's ratio 0.18."]}, "run_times": {"this_calculation": ["Our DFT code, RPBE relaxation in a fixed cell for the elastic constants, 4 runs (15 atoms, 175 k-points, 5 steps): 5 to 19 s each on 16 vCPUs (Intel Xeon), summing to 42 s.", "Our DFT code, RPBE relaxation in a fixed cell for the elastic constants (15 atoms, 175 k-points, 1 step): 5 s on 4 vCPUs (Intel Xeon).", "Together these used 12 vCPU-minutes."]}}